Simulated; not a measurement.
{"formula": "La2HgOsO8", "space_group": "C2/m", "property": "relaxed structure and formation energy", "method": {"name": "r²SCAN", "program": "dft", "known_error": "On oxides and halides in our tests, it missed measured formation enthalpies by 0.07 eV per atom and volumes by 1% on average. Its competing phases and elements may have used any of our builds. Put on one zero, their energies agreed within 0.13 meV per atom in nine of ten, but about one magnetic run in fifty ended in another state."}, "notes": ["A learned potential took the relaxation's first steps, and DFT finished it. No distortion of lower symmetry was looked for, except any that an order of spins or orbitals brings, so the crystal may be unstable against one.", "The values with spin–orbit coupling rest on a further run, with no atom moved. All the others leave it out.", "The hull is built from a list of measured and predicted phases of these elements, in the same method. Most of those were relaxed by a learned potential and then loosely by DFT, which in a few left the potential's cell as it was.", "In our tests the cohesive energies of 22 transition metals missed by 0.4 eV per atom on average, and a compound carries its elements' errors in proportion.", "A label such as O1 counts that element's sites, in the structure's order.", "Our list of phases has no other structure of this formula, so none was compared.", "The gap in r²SCAN is typically 20 to 30% too narrow, by our tests."], "structure": {"cell": {"a": 6.559, "b": 7.098, "c": 7.758, "beta": 95.07}, "sites": [["La", "4i", 0.4466, 0, 0.7496], ["Hg", "2a", 0, 0, 0], ["Os", "2c", 0, 0, 0.5], ["O", "4i", 0.2697, 0, 0.4539], ["O", "4i", 0.3015, 0, 0.019], ["O", "8j", 0.0622, 0.1798, 0.6703]], "relaxed_in": "r²SCAN", "before_relaxation": {"source": "a calculated one from the Alexandria database", "space_group": "C2/m", "cell": {"a": 6.631, "b": 7.193, "c": 7.79, "beta": 94.85}, "sites": [["La", "4i", 0.4502, 0, 0.7502], ["Hg", "2a", 0, 0, 0], ["Os", "2c", 0, 0, 0.5], ["O", "4i", 0.2728, 0, 0.4564], ["O", "4i", 0.3041, 0, 0.0179], ["O", "8j", 0.0585, 0.1805, 0.6719]]}}, "values": {"formation_energy_eV_per_atom": -2.066, "energy_above_hull_meV_per_atom": 24, "cohesive_energy_eV_per_atom": 5.33, "band_gap_eV": 1.15, "gap_is_direct": false, "least_direct_gap_eV": 1.31, "density_g_per_cm3": 7.35, "volume_Å3_per_atom": 14.99, "magnetic_order": "none", "formation_energy_with_spin_orbit_eV_per_atom": -2.069, "band_gap_with_spin_orbit_eV": 1.09, "least_direct_gap_with_spin_orbit_eV": 1.22, "dimensions_of_bonding": 3, "is_polar": false, "nearest_neighbours_Å": {"Os–O": 1.84, "Hg–O": 1.97, "La–O": 2.33}, "neighbours": {"La": "8 O at 2.33 to 2.84 Å", "Hg": "2 O at 1.97 Å (180° apart) [4 more O at 2.92 Å]", "Os": "6 O (2 at 1.84 and 4 at 1.86 Å) [OsO₆ octahedron, angles 87 to 93°]", "O1": "1 Os at 1.84 Å and 2 La at 2.48 and 2.54 Å", "O2": "1 Hg at 1.97 Å and 2 La at 2.33 and 2.37 Å", "O3": "1 Os at 1.86 Å and 2 La at 2.49 and 2.84 Å"}, "shortest_distances_of_other_pairs_Å": {"La–Os": 3.37, "La–Hg": 3.65, "Hg–Os": 3.88, "La–La": 3.89}, "lowest_mixture_of_other_formulas": [{"formula": "La3OsO8", "space_group": "P-1", "share_of_atoms": 0.667, "formation_energy_eV_per_atom": -2.82, "structure_is_by_analogy": true}, {"formula": "HgO", "space_group": "Pnma", "share_of_atoms": 0.167, "formation_energy_eV_per_atom": -0.403, "structure_is_from": "the Materials Project"}, {"formula": "OsO4", "space_group": "C2/c", "share_of_atoms": 0.139, "formation_energy_eV_per_atom": -1.023, "structure_is_from": "the Materials Project"}, {"formula": "O2", "space_group": "C2/m", "share_of_atoms": 0.028, "formation_energy_eV_per_atom": -0.028, "structure_is_from": "the Materials Project"}], "energy_above_that_mixture_meV_per_atom": 24}, "notes_on_the_results": {"notes": ["Through its 8 O, La shares a face with 1 Os, edges with 2 La, and corners with 4 La and 3 Os. Through its 6 O, Os shares faces with 2 La, and corners with 6 La. That count leaves out Hg.", "The formation energy is relative to double hcp La, solid Hg, hcp Os and O₂ molecules.", "No moments survive from a start with parallel spins.", "The band gap is indirect, from Γ to the zone-boundary point k = (0.5, 0.5, −0.5). The least direct gap lies at the zone-boundary point k = (0, 1, 0.5). Here k is in the reciprocal axes of the conventional cell."]}, "run_times": {"relaxation_and_ground_state": ["The learned potential PET-MAD, first guess at the structure, which DFT may not use (12 atoms): 11 s on 4 vCPUs (Intel Xeon).", "r²SCAN single point, 3 runs (12 atoms): from 6 s (30 k-points) to 22 s (216 k-points) on 4 vCPUs (Intel Xeon), summing to 48 s.", "r²SCAN relaxation (12 atoms, 75 k-points, 8 steps): 8 s on 16 vCPUs (Intel Xeon).", "r²SCAN single point with band energies (12 atoms, 75 k-points, bands at 122 k-points): 8 s on 16 vCPUs (Intel Xeon).", "r²SCAN single point with band energies, 2 runs (12 atoms, 75 k-points): 12 s (bands at 30 k-points) and 13 s (bands at 41 k-points) on 4 vCPUs (Intel Xeon).", "r²SCAN+SOC single point with band energies (12 atoms, 30 k-points, bands at 11 k-points): 16 s on 16 vCPUs (Intel Xeon).", "Together these used 14 vCPU-minutes."]}}